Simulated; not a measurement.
{"formula": "Be2Ge2As3P", "space_group": "C2", "property": "lattice thermal conductivity", "of": {"temperature_K": 600}, "method": {"name": "the phonons' Boltzmann equation with three-phonon, four-phonon and isotope scattering, and wave-like tunnelling between branches, on forces from r²SCAN", "program": "The DFT code, phono3py 4.13 and FourPhonon 1.3, with our own scripts for the force constants", "known_error": "In our test of r²SCAN near 300 K on 44 crystals that are bonded in three dimensions, it lay typically 13% above single crystals' measured values and 50% above polycrystals', and one in ten was off by a factor of 2."}, "notes": ["As and P are ordered here on sites with like surroundings, over which a real sample may mix them at random. The conductivity is the ordered model's. Scattering by disorder is left out, so the disordered alloy's may be several times lower, above all where it mixes unlike masses.", "The conductivity is a mean over directions, for the perfect lattice as it is at 0 K, whether or not that survives to this temperature.", "The force constants were fitted to the forces in 178 randomly displaced supercells, with Born charges found by perturbation theory with r²SCAN.", "The strongest bonds set the cubic forces' share, which says little of a loosely held atom.", "The carriers' medians are weighted by the heat that each mode carries, and that of the free path needn't be the product of the other two. These medians follow whichever modes still carry the heat, so more scattering can raise them.", "Branches are counted from the lowest at each wavevector.", "The phonons' mesh has 1,210 wavevectors, and a listed mode's share of the heat is that of all its equivalent wavevectors together. The modes nearest Γ also stand for the longer waves that the mesh misses, so their shares, and those of the lowest frequencies, depend on the mesh.", "The grains' walls are taken to scatter every phonon. The values by axis within one grain have the bulk crystal's tunnelling.", "An element's sites are numbered in the order in which the structure lists them.", "Wavevectors q are in the reciprocal axes of the conventional cell."], "values": {"conductivity_W_per_m_K": 18, "conductivity_by_axis_W_per_m_K": {"a": 18, "b": 19, "c": 18}, "isotopically_pure_conductivity_W_per_m_K": 19, "conductivity_in_100_nm_grains_W_per_m_K": 8.1, "conductivity_by_axis_within_one_100_nm_grain_W_per_m_K": {"a": 8.0, "b": 8.3, "c": 8.3}, "frequency_below_which_heat_is_carried_in_100_nm_grains_cm-1": {"50%": 83, "90%": 149}, "percent_of_heat_by_the_lowest_three_branches_in_100_nm_grains": 72, "lattice_thermal_diffusivity_mm2_per_s": 9.0, "isochoric_heat_capacity_MJ_per_m3_K": 2.06, "heat_carriers": {"median_free_path_nm": 130, "median_speed_km_per_s": 3.0, "median_lifetime_ps": 38, "percent_of_heat_capacity_that_carries_half_the_heat": 1.1}, "frequency_below_which_heat_is_carried_cm-1": {"50%": 67, "90%": 119}, "percent_of_heat_by_frequency_cm-1": {"0 to 20": 1, "20 to 40": 25, "40 to 60": 15, "60 to 80": 26, "80 to 100": 17, "100 to 120": 6, "120 to 140": 4, "140 to 160": 2, "over 160": 4}, "percent_of_heat_by_branch": {"1": 35, "2": 25, "3": 26, "4": 3, "5": 3, "6": 2, "7 to 24": 6}, "modes_that_carry_the_most_heat": [{"branch": 3, "at": "q = (0, 1/11, 0)", "equivalent_wavevectors": 2, "frequency_cm-1": 31, "speed_km_per_s": 5.5, "lifetime_ps": 230, "percent_of_heat": 3.0}, {"branch": 1, "at": "q = (1/5, 1/11, 0)", "equivalent_wavevectors": 4, "frequency_cm-1": 26, "speed_km_per_s": 3.0, "lifetime_ps": 420, "percent_of_heat": 2.9}, {"branch": 3, "at": "q = (1/5, 0, 0)", "equivalent_wavevectors": 2, "frequency_cm-1": 34, "speed_km_per_s": 5.4, "lifetime_ps": 200, "percent_of_heat": 2.6}, {"branch": 1, "at": "q = (0, 1/11, 1/11)", "equivalent_wavevectors": 4, "frequency_cm-1": 27, "speed_km_per_s": 3.1, "lifetime_ps": 300, "percent_of_heat": 2.2}, {"branch": 1, "at": "q = (0, 0, 1/11)", "equivalent_wavevectors": 2, "frequency_cm-1": 22, "speed_km_per_s": 3.6, "lifetime_ps": 290, "percent_of_heat": 1.7}, {"branch": 3, "at": "q = (0, 0, 1/11)", "equivalent_wavevectors": 2, "frequency_cm-1": 37, "speed_km_per_s": 5.7, "lifetime_ps": 110, "percent_of_heat": 1.6}, {"branch": 2, "at": "q = (0, 1/11, 1/11)", "equivalent_wavevectors": 4, "frequency_cm-1": 31, "speed_km_per_s": 3.7, "lifetime_ps": 130, "percent_of_heat": 1.4}, {"branch": 1, "at": "q = (1/5, 0, −1/11)", "equivalent_wavevectors": 2, "frequency_cm-1": 19, "speed_km_per_s": 3.5, "lifetime_ps": 210, "percent_of_heat": 1.2}], "heat_capacity_weighted_anharmonic_linewidth_percent_of_frequency": 0.85, "cubic_forces_at_classical_thermal_displacements_percent_of_harmonic": 21, "four_phonon_percent_of_heat_carrying_phonons_scattering": 12, "tunnelling_percent_of_conductivity": 0}, "structure": {"cell": {"a": 11.984, "b": 5.35, "c": 5.342, "beta": 116.46}, "sites": [["Be", "4c", 0.1216, 0, 0.8631], ["Ge", "4c", 0.1235, 0.4864, 0.379], ["As", "2a", 0, 0.7696, 0], ["As", "4c", 0.2501, 0.2428, 0.2199], ["P", "2b", 0, 0.2189, 0.5]], "relaxed_in": "r²SCAN", "starting_structure": "a calculated one from the Open Quantum Materials Database"}, "ground_state": {"method": "r²SCAN", "program": "dft", "energy_above_hull_meV_per_atom": 3, "magnetic_order": "none"}, "notes_on_the_results": {"notes": ["The conductivity would be 15% higher without four-phonon scattering, and unchanged in the relaxation-time approximation.", "Our own correction for the longest sound waves, which phono3py's mesh samples poorly, gives 11% of the conductivity.", "By the fitted force constants, the lowest optical mode at Γ is 112 cm⁻¹, with 51% of its kinetic energy on As (28% on As2 and 23% on As1) and 43% on Ge; and the lowest mode of the waves that double the cell, at q = (1/2, 1/2, 1/2), is 80 cm⁻¹, with 57% of its kinetic energy on As (44% on As2 and 13% on As1) and 41% on Ge.", "A separate calculation of its harmonic spectrum, by frozen waves, found no imaginary mode at its own wavevectors.", "The remaining notes are on the crystal's structure and ground state.", "At its size, the gap in r²SCAN is typically 20 to 40% too narrow, by our tests, and can be under half the real one."]}, "run_times": {"this_property": ["Drawing of randomly displaced supercells: 1 s on 4 vCPUs (AMD EPYC).", "r²SCAN single point, 106 runs: from 9 s (24 atoms, 9 k-points) to 26 s (32 atoms, 12 k-points) on 4 vCPUs (AMD EPYC), summing to 34 min.", "r²SCAN single point, 76 runs: from 8 s (40 atoms, 9 k-points) to 17 s (40 atoms, 3×3×3 k-mesh) on 16 vCPUs (AMD EPYC), summing to 13 min.", "r²SCAN DFPT permittivity and Born charges with their ground state (8 atoms, 128 k-points, 432-point k-mesh for the density and further k-points of its own for the field's response): 83 s on 16 vCPUs (AMD EPYC).", "phono3py and FourPhonon, phonon Boltzmann transport with three-phonon scattering and randomly sampled four-phonon processes, after a fit of force constants to given forces (8 atoms, 1,210 three-phonon q-points): 6.0 min on 16 vCPUs (AMD EPYC).", "Together these used 7.8 vCPU-hours."]}}